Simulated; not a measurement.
{"formula": "AlAs", "space_group": "F-43m", "property": "the gap in a hybrid whose exact exchange follows the crystal's screening at every distance", "method": {"name": "a range-separated dielectric-dependent hybrid, starting from the crystal as relaxed in r²SCAN", "program": "dft", "run_in": "DD-RSH-CAM with spin–orbit coupling", "in_general": "DD-RSH-CAM (Chen et al., 2018, Phys. Rev. Materials 2, 073803) has full exact exchange at short range, and at long range a share 1/ε∞, by r²SCAN. Elements beyond Ni bring spin–orbit coupling, except beside some lanthanides. Zero-point motion is omitted. On 37 semiconductors without O or Cu, at measured cells, its mean error was 0.16 eV, and plain HSE06's 0.22. Many oxides' gaps are 0.5 to 1 eV too wide. The DFT code gives the permittivity, the screening and the levels. Our own scripts fit the range, and find the band edges, taking levels between the k-mesh's points from a like hybrid of shorter range."}, "notes": ["The DFT code calculated the crystal as relaxed in r²SCAN, with no atom moved, and made its orbitals self-consistent in the dielectric-dependent hybrid DD-RSH-CAM. Here its share of exact exchange falls from 100% at short range to 12.2% at long range, and the rest is PBE's. The share is half way down when two electrons are 0.41 Å apart.", "The share at long range is the inverse of the electronic permittivity, which by perturbation theory in r²SCAN is 8.21."], "values": {"band_gap_by_DD-RSH-CAM_in_eV": 2.15, "excess_of_the_least_direct_gap_over_the_band_gap_by_DD-RSH-CAM_in_eV": 0.86, "electronic_permittivity_by_r²SCAN": 8.21, "inverse_range_of_the_screening_in_Å⁻¹": 1.17}, "structure": {"cell": {"a": 5.678}, "sites": [["Al", "4a", 0, 0, 0], ["As", "4c", 0.25, 0.25, 0.25]], "relaxed_in": "r²SCAN", "starting_structure": "a measured one from the Crystallography Open Database"}, "notes_on_the_results": {"notes": ["The inverse range, μ = 1.17 Å⁻¹, is fitted to the screening, as calculated at 180 wavevectors in the random-phase approximation on r²SCAN's bands.", "Band gap in DD-RSH-CAM, with spin–orbit coupling: 2.15 eV, indirect, from Γ to X. The least direct gap is 3.01 eV, at Γ. Without the coupling the band gap is 2.25 eV."]}, "run_times": {"this_calculation": ["r²SCAN DFPT permittivity and Born charges with their ground state (2 atoms, 7×7×7 k-mesh, 8×8×8 k-mesh for the field's response in a reduced basis): 14 s on 4 vCPUs (Intel Xeon).", "RPA@r²SCAN dielectric matrix at one q-point with its ground state (2 atoms, 2×2×2 k-mesh, 411 empty bands, 150 eV screening cutoff): 2 s on 4 vCPUs (Intel Xeon).", "DD-RSH-CAM single point (2 atoms, 6×6×6 k-mesh): 4 s on 16 vCPUs (Intel Xeon).", "DD-RSH-CAM's screened stand-in single point with band energies (2 atoms, 6×6×6 k-mesh, bands at 1 k-point): 5 s on 16 vCPUs (Intel Xeon).", "r²SCAN+SOC single point with band energies (2 atoms, 5×5×5 k-mesh, with a search for the band edges over many further k-points): 6 s on 4 vCPUs (Intel Xeon).", "DD-RSH-CAM+SOC single point (2 atoms, 6×6×6 k-mesh): 33 s on 16 vCPUs (Intel Xeon).", "Together these used 13 vCPU-minutes."]}}